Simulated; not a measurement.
{"formula": "MgIrAl", "space_group": "P-62m", "property": "plasma frequency and Fermi velocity", "method": {"name": "r²SCAN", "program": "The DFT code and BoltzTraP2 26.3.1", "known_error": "In our tests on 28 metals, its plasma frequencies missed the measured ones by 13% in the median and were mostly too high, most of all in the magnets Fe and FeSn, at 1.7 and 2.6 times the measured."}, "notes": ["BoltzTraP2 interpolated the bands from 748 irreducible k-points. The sums over the Fermi surface are at 300 K, without spin–orbit coupling. The plasma frequency is Drude's, unscreened. All electrons are taken to have one mean free path λ, which isn't calculated. Correlations that make electrons heavier are left out."], "structure": {"cell": {"a": 6.452, "c": 4.054}, "sites": [["Mg", "3f", 0.4224, 0, 0], ["Ir", "1a", 0, 0, 0], ["Ir", "2d", "1/3", "2/3", 0.5], ["Al", "3g", 0.7517, 0, 0.5]], "relaxed_in": "r²SCAN", "starting_structure": "a calculated one from the Alexandria database"}, "values": {"plasma_frequency_eV": 4.7, "rms_fermi_velocity_1e5_m_per_s": 6.71, "resistivity_times_mean_free_path_1e-16_ohm_m2": 15.8, "lowest_plasma_frequency_eV": 4.51, "highest_plasma_frequency_eV": 5.06, "resistivity_times_mean_free_path_along_best_axis_1e-16_ohm_m2": 12.6, "resistivity_times_mean_free_path_along_worst_axis_1e-16_ohm_m2": 18.1}, "ground_state": {"method": "r²SCAN", "program": "dft", "energy_above_hull_meV_per_atom": 110, "magnetic_order": "none"}, "notes_on_the_results": {"notes": ["The plasma frequency is 4.51 eV in the ab plane and 5.06 along c, with a root mean square of 4.70. On their own k-mesh, these sums have 0.30 states per eV and atom at the Fermi level.", "The resistivity times λ is 18.1 × 10⁻¹⁶ Ω m² in the ab plane and 12.6 along c, with a harmonic mean of 15.8."]}, "run_times": {"this_property": ["r²SCAN single point with band energies, 2 runs (9 atoms, 360 k-points): 19 s (bands at 56 k-points) and 29 s (bands at 126 k-points) on 4 vCPUs (Intel Xeon).", "r²SCAN single point with band energies, 5 runs (9 atoms, 360 k-points): from 10 s (bands at 288 k-points) to 27 s (bands at 748 k-points) on 16 vCPUs (Intel Xeon), summing to 89 s.", "BoltzTraP2, band interpolation and Boltzmann transport, 4 runs (9 atoms, 6 bands): from 8 s (56 irreducible k-points) to 12 s (748 irreducible k-points) on 4 vCPUs (Intel Xeon), summing to 38 s.", "Together these used 29 vCPU-minutes."]}}